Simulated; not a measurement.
{"formula": "RbNaPbO3", "space_group": "C2/c", "property": "refractive index and optical absorption", "method": {"name": "r²SCAN by independent particles, moved to HSE06's gap, without excitons, local fields, phonons or spin–orbit coupling", "program": "dft", "known_error": "In our tests on 54 crystals with direct gaps over 1.2 eV, it missed the refractive index measured below the gap by 3% on average, while Abbe numbers were about a quarter too high, and absorption near the edge was often only half the measured."}, "notes": ["If p, d or f levels of Pb form a band edge, spin–orbit coupling mixes them, which can brighten a weak or forbidden transition, though not one that parity forbids, and can shrink the spread between polarisations.", "The onsets share the error of HSE06's gap. In our tests on 150 semiconductors to which it gave 1 to 4 eV, HSE06 missed the measured gap by 0.3 eV on average, and was up to about 1 eV too narrow in ionic ones.", "The remaining notes are on the crystal's structure and ground state.", "The gap in r²SCAN is typically 20 to 30% too narrow, by our tests."], "structure": {"cell": {"a": 6.027, "b": 11.792, "c": 5.923, "beta": 99.94}, "sites": [["Rb", "4e", 0, 0.2412, 0.25], ["Na", "4e", 0, 0.9266, 0.25], ["Pb", "4e", 0, 0.5624, 0.25], ["O", "4e", 0, 0.7343, 0.25], ["O", "8f", 0.2283, 0.467, 0.495]], "relaxed_in": "r²SCAN", "starting_structure": "a calculated one, made by putting other elements into a structure from the Materials Project or the Crystallography Open Database and relaxing it with the learned potential PET-OMat"}, "values": {"refractive_index_at_long_wavelengths": 1.89, "electronic_permittivity": 3.57, "refractive_index_at_589_nm": 1.98, "refractive_index_at_589_nm_by_polarisation": {"perpendicular to the bc plane": 1.92, "along c": 1.99, "along b": 2.03}, "birefringence_at_long_wavelengths": 0.098, "birefringence_at_589_nm": 0.107, "abbe_number": null, "onset_of_direct_absorption_at_1_per_μm_eV": 2.75, "onset_above_band_gap_eV": 0.08, "onset_of_direct_absorption_at_10_per_μm_eV": 3.54, "direct_absorption_at_589_nm_per_μm": 0, "efficiency_of_an_ideal_solar_cell_0.5_μm_thick_by_direct_absorption_percent": 7.9}, "ground_state": {"method": "r²SCAN", "program": "dft", "energy_above_hull_meV_per_atom": 31, "magnetic_order": "none"}, "notes_on_the_results": {"notes": ["Every transition is moved up by 1.05 eV, which makes the least direct gap 2.67 eV, as in HSE06. That is also its band gap, to within 0.02 eV.", "The transition across r²SCAN's least direct gap, at Γ, is weak: its Kane energy 2|p|²/m is 0.44 eV, as a mean over polarisations. The first transition at that point whose mean Kane energy is 1 eV or more lies 0.67 eV higher.", "Some polarisation reaches 1 per μm at 2.68 eV, and at 3.00 eV all of them do, a spread of 0.32 eV. The first polarisation lies at 25° from c and the last along b, 90° apart.", "Up to 10 eV, the mean ε₂, smoothed by 0.1 eV, has 5 peaks, of which the lowest in energy and the most prominent are 2.6 at 4.6 eV, 2.1 at 6.1 eV, 2.6 at 7.5 eV and 2.6 at 9.4 eV.", "The mean index rises by 0.0994 from 656 to 486 nm, for an Abbe number of 9.9, which doesn't count, since the crystal absorbs at or near those wavelengths.", "Sunlight (AM1.5G) offers 4.4 mA/cm² above the band gap of 2.66 eV, of which a film 500 nm thick on a mirror, with no reflection at its front, absorbs 3.6. With only the radiative loss of a perfect absorber with that gap, a film's efficiency would be 7.9%."]}, "run_times": {"this_property": ["HSE06 single point with band energies (12 atoms, 45 k-points, bands at 6 k-points): 24 s on 16 vCPUs (Intel Xeon).", "r²SCAN single point with independent-particle optics (12 atoms, 90 k-points, 92 bands, k·p interpolation between the k-points): 43 s on 4 vCPUs (Intel Xeon).", "r²SCAN single point with independent-particle optics (12 atoms, 90 k-points, 1 k-point for the optics, 19 empty bands): 14 s on 4 vCPUs (Intel Xeon).", "Together these used 10 vCPU-minutes."]}}